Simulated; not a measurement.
{"series": "Core levels after adsorption of PH3 on the bare (100) faces of group IV", "what_changes": "the crystal", "about": "These values are gathered from the members' own records, and the series may have further members that aren't given here. A pair of members is compared in the methods that have both. The methods disagree on it if two put it in opposite orders, each by more than any stated margin, and it's otherwise too close to tell if one is within that margin. Signs are counted likewise. A percentage is null where the mean size is within the margin. Agreement between methods doesn't show that they're right.", "quantities": [{"quantity": "P 2p3/2 binding energy from the clean face's vacuum level, in eV", "methods_and_checks": ["Plane-wave PAW DFT in VASP 6.6.1, as the difference of total energies with and without a core hole, corrected on a surface for the hole's periodic images. Each functional takes the same structure, which r²SCAN+rVV10 in our DFT code relaxed, mostly from a learned potential's proposal. Each element's binding energies are tied to one measured line, so the functionals' agreement on their size shows little, and it's their changes between members that test them. The runs have a frozen core, and on our test molecules r²SCAN's 2p shifts of Al, Si, P and S were on average 6 to 7% larger than all-electron PySCF's, by up to 0.6 eV, and some metals' were off by as large a share or more. A small shift whose initial- and final-state parts nearly cancel can be off by a larger one. A member with unlike atoms of an element gives the sort that its note names. Unless the quantity names an element, that atom can be of another element from one member to the next, as the one that binds comes first. Outside metals each face has its own zero, its vacuum level, so a change of binding energy between faces includes that of their potentials, and spectra wouldn't show it as it stands. Members can differ in their site and coverage, and their own records have the known errors."], "members": [{"member": "bare Si(100), with buckled dimers (p(2×2))", "note": "2p3/2 of P in PH3, bonded to 3 H, and to Si of the surface; its sort is unchecked against measurements", "r²SCAN": 136.98, "HSE06": 137.02, "PBEsol": 136.75}, {"member": "bare Si₀.₅Ge₀.₅(100), with buckled dimers (p(2×2))", "note": "2p3/2 of P in PH3, bonded to 3 H, and to Si of the surface; its sort is unchecked against measurements", "r²SCAN": 136.81, "HSE06": 136.84, "PBEsol": 136.57}, {"member": "bare Ge(100), with buckled dimers (p(2×2))", "note": "2p3/2 of P in PH3, bonded to 3 H, and to Ge of the surface; its sort is unchecked against measurements", "r²SCAN": 136.54, "HSE06": 136.56, "PBEsol": 136.32}], "agreement": {"margin": 0.1, "all methods": {"on_each_member's_sign": {"agree": 3, "disagree": 0}, "on_each_pair's_order": {"agree": 3, "disagree": 0}}, "HSE06 against r²SCAN": {"on_each_member's_sign": {"agree": 3, "disagree": 0}, "on_each_pair's_order": {"agree": 3, "disagree": 0}, "mean_difference": 0.03, "mean_absolute_difference_as_percent_of_the_mean_size": 0.0, "mean_absolute_difference_in_changes_between_members_as_percent_of_their_mean_size": 4.5}, "PBEsol against r²SCAN": {"on_each_member's_sign": {"agree": 3, "disagree": 0}, "on_each_pair's_order": {"agree": 3, "disagree": 0}, "mean_difference": -0.23, "mean_absolute_difference_as_percent_of_the_mean_size": 0.2, "mean_absolute_difference_in_changes_between_members_as_percent_of_their_mean_size": 4.5}}}, {"quantity": "shift from free PH3's P bonded to 3 H, in eV", "methods_and_checks": ["Plane-wave PAW DFT in VASP 6.6.1, as the difference of total energies with and without a core hole, corrected on a surface for the hole's periodic images. Each functional takes the same structure, which r²SCAN+rVV10 in our DFT code relaxed, mostly from a learned potential's proposal. Each element's binding energies are tied to one measured line, so the functionals' agreement on their size shows little, and it's their changes between members that test them. The runs have a frozen core, and on our test molecules r²SCAN's 2p shifts of Al, Si, P and S were on average 6 to 7% larger than all-electron PySCF's, by up to 0.6 eV, and some metals' were off by as large a share or more. A small shift whose initial- and final-state parts nearly cancel can be off by a larger one. A member with unlike atoms of an element gives the sort that its note names. Unless the quantity names an element, that atom can be of another element from one member to the next, as the one that binds comes first. Outside metals each face has its own zero, its vacuum level, so a change of binding energy between faces includes that of their potentials, and spectra wouldn't show it as it stands. Members can differ in their site and coverage, and their own records have the known errors."], "members": [{"member": "bare Si(100), with buckled dimers (p(2×2))", "note": "2p3/2 of P in PH3, bonded to 3 H, and to Si of the surface; counted from free PH3's P bonded to 3 H; its sort is unchecked against measurements", "r²SCAN": -0.06, "HSE06": -0.02, "PBEsol": -0.29}, {"member": "bare Si₀.₅Ge₀.₅(100), with buckled dimers (p(2×2))", "note": "2p3/2 of P in PH3, bonded to 3 H, and to Si of the surface; counted from free PH3's P bonded to 3 H; its sort is unchecked against measurements", "r²SCAN": -0.23, "HSE06": -0.2, "PBEsol": -0.47}, {"member": "bare Ge(100), with buckled dimers (p(2×2))", "note": "2p3/2 of P in PH3, bonded to 3 H, and to Ge of the surface; counted from free PH3's P bonded to 3 H; its sort is unchecked against measurements", "r²SCAN": -0.5, "HSE06": -0.48, "PBEsol": -0.72}], "agreement": {"margin": 0.1, "all methods": {"on_each_member's_sign": {"agree": 2, "disagree": 0, "too_close_to_tell": 1}, "on_each_pair's_order": {"agree": 3, "disagree": 0}}, "HSE06 against r²SCAN": {"on_each_member's_sign": {"agree": 2, "disagree": 0, "too_close_to_tell": 1}, "on_each_pair's_order": {"agree": 3, "disagree": 0}, "mean_difference": 0.03, "mean_absolute_difference_as_percent_of_the_mean_size": 11.4, "mean_absolute_difference_in_changes_between_members_as_percent_of_their_mean_size": 4.5}, "PBEsol against r²SCAN": {"on_each_member's_sign": {"agree": 2, "disagree": 0, "too_close_to_tell": 1}, "on_each_pair's_order": {"agree": 3, "disagree": 0}, "mean_difference": -0.23, "mean_absolute_difference_as_percent_of_the_mean_size": 87.3, "mean_absolute_difference_in_changes_between_members_as_percent_of_their_mean_size": 4.5}}}, {"quantity": "shift from the substrate's own line, of a surface atom that the species has changed, in eV", "methods_and_checks": ["Plane-wave PAW DFT in VASP 6.6.1, as the difference of total energies with and without a core hole, corrected on a surface for the hole's periodic images. Each functional takes the same structure, which r²SCAN+rVV10 in our DFT code relaxed, mostly from a learned potential's proposal. Each element's binding energies are tied to one measured line, so the functionals' agreement on their size shows little, and it's their changes between members that test them. The runs have a frozen core, and on our test molecules r²SCAN's 2p shifts of Al, Si, P and S were on average 6 to 7% larger than all-electron PySCF's, by up to 0.6 eV, and some metals' were off by as large a share or more. A small shift whose initial- and final-state parts nearly cancel can be off by a larger one. A member with unlike atoms of an element gives the sort that its note names. Unless the quantity names an element, that atom can be of another element from one member to the next, as the one that binds comes first. Outside metals each face has its own zero, its vacuum level, so a change of binding energy between faces includes that of their potentials, and spectra wouldn't show it as it stands. Members can differ in their site and coverage, and their own records have the known errors."], "members": [{"member": "bare Si(100), with buckled dimers (p(2×2))", "note": "2p3/2 of surface Si bonded to 3 Si, and to P of the species; its sort is unchecked against measurements", "r²SCAN": 0.59, "HSE06": 0.6, "PBEsol": 0.56}, {"member": "bare Si₀.₅Ge₀.₅(100), with buckled dimers (p(2×2))", "note": "2p3/2 of surface Si bonded to Si and 2 Ge, and to P of the species; its sort is unchecked against measurements", "r²SCAN": 0.43, "HSE06": 0.46, "PBEsol": 0.42}, {"member": "bare Ge(100), with buckled dimers (p(2×2))", "note": "3d5/2 of surface Ge bonded to 3 Ge, and to P of the species; its sort is unchecked against measurements", "r²SCAN": 0.32, "HSE06": 0.35, "PBEsol": 0.3}], "agreement": {"margin": 0.1, "all methods": {"on_each_member's_sign": {"agree": 3, "disagree": 0}, "on_each_pair's_order": {"agree": 3, "disagree": 0}}, "HSE06 against r²SCAN": {"on_each_member's_sign": {"agree": 3, "disagree": 0}, "on_each_pair's_order": {"agree": 3, "disagree": 0}, "mean_difference": 0.0233, "mean_absolute_difference_as_percent_of_the_mean_size": 5.2, "mean_absolute_difference_in_changes_between_members_as_percent_of_their_mean_size": 7.4}, "PBEsol against r²SCAN": {"on_each_member's_sign": {"agree": 3, "disagree": 0}, "on_each_pair's_order": {"agree": 3, "disagree": 0}, "mean_difference": -0.02, "mean_absolute_difference_as_percent_of_the_mean_size": 4.5, "mean_absolute_difference_in_changes_between_members_as_percent_of_their_mean_size": 7.4}}}]}